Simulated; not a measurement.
{"formula": "Hf2Co3Zn", "space_group": "R-3m", "property": "magnetocrystalline anisotropy and orbital moments", "method": {"name": "r²SCAN with spin–orbit coupling, in the projected form, by second variation, summed by tetrahedra, without the spins' canting", "program": "dft", "known_error": "On 20 ferromagnetic metals in our tests, given their measured structures and orders, it had the measured easy direction for 16 and the anisotropy constant within a factor of two for 10, but another order can reverse its sign. r²SCAN has no unique form for spins that can tilt. On 60 random magnets with small cells, in the DFT code but with smearing, older PAW data and coarser k-meshes, the spin–orbit part in its multicollinear form, which we trust less, differed from the projected form's by a median of 21%, and had the other sign for 6."}, "notes": ["The anisotropy is for 0 K, and includes the dipolar energy. We haven't tested the orbital moments against measurements.", "The remaining notes are on the crystal's structure and ground state.", "r²SCAN puts the magnetic metals Cr, Fe and Co too low in energy beside many of their compounds, so one that has been made can seem unstable, most of all where that element is among its competing phases.", "r²SCAN can give a metal moments that are too large, or that the real one lacks, and can choose the wrong order."], "caution": "Some of these results are doubtful; see the notes after them.", "structure": {"cell": {"a": 4.881, "c": 12.491}, "sites": [["Hf", "6c", 0, 0, 0.3824], ["Co", "9d", 0.5, 0, 0.5], ["Zn", "3a", 0, 0, 0]], "relaxed_in": "r²SCAN", "starting_structure": "a calculated one from the Alexandria database"}, "values": {"anisotropy_constant_MJ_per_m3": -0.77, "anisotropy_energy_meV_per_magnetic_atom": -0.14, "easy_plane_at_right_angles_to": "c", "direction_is_clear_of_the_k_point_error": true, "field_that_turns_it_out_of_the_plane_T": 4.4, "spin_magnetisation_T": 0.44, "orbital_moments_μB": {"spins along c": {"Hf": -0.018, "Co": 0.068, "Zn": 0.001}, "spins along a": {"Hf": -0.042, "Co": 0.104, "Zn": -0.002}}}, "ground_state": {"method": "r²SCAN", "program": "dft", "energy_above_hull_meV_per_atom": 63, "magnetic_order": "ferromagnetic", "kind_of_order_is_decided_in_this_method": false}, "notes_on_the_results": {"notes": ["Spin–orbit coupling is added to the collinear state by second variation. In r²SCAN the spin moments within atomic spheres are Hf −0.28, Co 1.52 μB.", "The spins lie in the plane at right angles to c. Along c they cost 0.137 meV per magnetic atom more, so K = −0.77 MJ/m³, to within about 0.06 from the k-points and how they are summed.", "In meV per magnetic atom, the energy along a less that along c is made of −0.134 from spin–orbit coupling in second variation with smearing, +0.018 from removing the smearing and −0.021 from the dipolar fields between the atoms (without a sample's shape). Half the change in each element's spin–orbit energy is Hf +0.317, Co −0.454, Zn −0.026. That splits what two elements cause together equally between them, and would add up to the first part if second order were exact.", "Orbital moments are means over a site's atoms, projected on orthogonalised (Löwdin) atomic orbitals, in second variation, and positive where parallel to the atom's spin.", "As a magnet it has no easy axis, and so no magnetic hardness.", "The elements' parts nearly cancel, so second variation may be far off a self-consistent result.", "The dipolar part is summed over the spin density of the run without spin–orbit coupling. It leaves out each atom's field on itself, taking an atom to be all the points that lie nearest to it. With touching spheres as the atoms, it would be −0.020 meV per magnetic atom, in place of −0.021.", "In its projected form, r²SCAN sees the spin density only along the direction that is being tested, so a tilt of the spins away from that direction has no exchange field. Symmetry lets the spins cant when they lie along some of these directions. The projected form leaves out the energy of that canting, which can exceed the whole anisotropy, and reverse its sign.", "The finest k-mesh has 11,664 points. The directions' energies are summed on it by tetrahedra, which have no smearing but converge more slowly with the k-mesh. The density, the spin and orbital moments and the elements' shares have a Gaussian smearing of 0.1 eV. The PAW data and the cutoff, of 561 eV, are the defaults of the DFT code.", "The remaining notes are on the crystal's structure and ground state.", "The magnetic order is undecided, since the lowest states are too close to rank with confidence."]}, "run_times": {"this_property": ["r²SCAN single point (6 atoms, 432 k-points, spin-polarised): 22 s on 4 vCPUs (Intel Xeon).", "NumPy and SciPy, dipolar sum over the spin density: 4 s on 4 vCPUs (Intel Xeon).", "r²SCAN single point with force-theorem magnetic anisotropy, continued from the converged state, 2 runs (6 atoms, 432 k-points, spin-polarised): 3.5 min (3,456-point k-mesh for the non-self-consistent bands) and 8.8 min (11,664-point k-mesh for the non-self-consistent bands) on 4 vCPUs (Intel Xeon).", "Together these used 51 vCPU-minutes."]}}